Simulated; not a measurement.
{"material": "WSi₂ on Ga₂AsP(001)", "family": "semiconductors under one contact", "design": {"semiconductor": "Ga2AsP", "face": "(001)", "contact": "WSi2"}, "name": "WSi₂ on Ga₂AsP(001)", "semiconductor": "Ga2AsP", "semiconductor_face": "(001)", "contact": "WSi2", "contact_structure": "MoSi₂ type", "contact_space_group": "I4/mmm", "spin": "none, so any magnetic order is left out", "terminating_element": null, "segregated_element": null, "method": "Periodic cells of alternating semiconductor and contact, each with two interfaces and its own orientation of the contact, which takes the strain. The learned potential PET-MAD chose each cell's endings and arrangement. Our DFT code then relaxed all but the semiconductor's middle in r²SCAN (PAW, 480 eV). A barrier joins r²SCAN's Fermi level to the bulk's HSE06 band edges through the electrostatic potential in that middle, with spin–orbit coupling in the valence edge. It and the interface energy are means of the cell's two interfaces. The interface energy is against the bulk semiconductor and the strained contact, whose strain energy is the learned potential's, at the chemical potentials given, and against the pure element for any added atoms. A relaxation has settled once its forces are under 0.12 eV/Å and the next step promises under 0.03 eV, or once they are under 0.35 eV/Å and two steps have gained under 0.03 eV.", "check_against_measurements": {"summary": "The calculated electron barriers were compared with 84 published values, for cleanly laid metals and a few silicides on 16 semiconductors, and their difference between two semiconductors under one contact was 0.42 eV off (root mean square), or 0.38 eV without two partly finished cases. Diamond, SiC, GaN and ZnO were then set aside, as their barriers had been 0.6 to 1.2 eV off in separate checks of changing the contact, and on the other eleven it was 0.30 eV off, against 0.58 eV for predicting none, with barriers that were 0.16 eV too low on average, and nearly 0.4 eV on ZnS, ZnTe and CdTe. The difference between two contacts on one III–V crystal was worse than predicting none, and so was that between two nitrides or other such compounds on Si or Ge. On Ge, counting a later comparison, six of the seven contacts that were calculated under 0.35 eV measure 0.49 to 0.60. The ordered alloys, InAs, GaSb, AlSb, AlP, BP, BAs, BeTe, CdSe, the polar faces of CdS, compound contacts on any of these but Si and Ge, hole barriers, interface energies and the effect of changing the face are unchecked.", "properties": {"electron barrier": {"bar": "missed, with an error in a change of 0.42 eV, against a bar of 0.40 and 1.50 for predicting no change, once two partly finished cases are counted", "least_change_taken_as_resolved": "0.45 eV"}}, "failed": {"a barrier's change between two contacts on one III–V crystal": "an error in a change of 0.22 eV, against a bar of 0.40 and 0.17 for predicting no change", "a barrier's change between two nitrides or other such compounds on Si or Ge": "an error in a change of 0.36 eV, against a bar of 0.40 and 0.26 for predicting no change"}}, "notes": ["arsenic's chemical potential is against its layers as r²SCAN relaxed them, which lie much further apart than in grey arsenic", "every interface is clean and at 0 K; the search lets the outer 3 to 4 Å of each crystal mix, which for a reactive metal can take up most or all of the contact, as that may be only 11 Å thick", "the search is short and can miss the lowest arrangement, and the barriers have no image lowering or band bending", "the k-mesh is shifted to leave out the zone's centre, so states at a band's very edge aren't sampled; a negative barrier means that the Fermi level lies in the band, and its size is rough", "VASP supplied the band edges' small steps from the k-mesh to the true extrema, and the spin–orbit shift", "Ga₂AsP is an ordered crystal, which stands for the alloy with equal parts"], "electron_barrier_eV": 1.19, "hole_barrier_eV": 0.62, "hse06_band_gap_eV": 1.81, "interface_energy_J_per_m2": 1.76, "values_are": "means over the cells", "cells_without_a_result": 0, "barrier_standard_error_eV": 0.1, "barrier_standard_error_is": "from the 0.14 eV by which such a contact's cells usually scatter", "chemical_potentials_against_the_elements_eV": {"Ga": -0.32, "As": -0.64, "P": -0.64, "W": -0.47, "Si": -0.23}, "cells": [{"contact_face": "(110)", "contact_strains_percent": [3.9, 0.7], "area_angstrom2": 92.7, "formula": "As24Ga54P25Si60W30", "electron_barrier_eV": 1.19, "hole_barrier_eV": 0.62, "interface_energy_J_per_m2": 1.73, "rough_electron_barriers_at_the_semiconductors_upper_and_lower_faces_from_the_field_in_its_middle_eV": [1.25, 1.13], "k_mesh": [4, 2, 1], "largest_force_eV_per_angstrom": 0.059, "relaxation_settled": true, "thickest_mixed_layer_angstrom": 0.0, "contact_atoms": 90, "contact_atoms_over_3.6_angstrom_from_the_semiconductors": 60, "structure_from_the_learned_potential": {"lattice_angstrom": [[0.0, 7.861, 0.0], [-11.791, -3.931, 0.0], [3.569, 1.955, 38.08]], "species": ["Si", "Si", "Si", "Si", "Si", "Si", "Si", "Si", "W", "W", "W", "Si", "Si", "W", "W", "W", "W", "W", "W", "Si", "Si", "Si", "Si", "W", "Si", "Si", "Si", "Si", "Si", "Si", "Ga", "Ga", "Ga", "Ga", "Ga", "Ga", "As", "As", "As", "As", "As", "As", "Ga", "Ga", "Ga", "Ga", "Ga", "Ga", "P", "P", "P", "P", "P", "P", "Ga", "Ga", "Ga", "Ga", "Ga", "Ga", "As", "As", "As", "As", "As", "As", "Ga", "Ga", "Ga", "Ga", "Ga", "Ga", "P", "P", "P", "P", "P", "P", "Ga", "Ga", "Ga", "Ga", "Ga", "Ga", "As", "As", "As", "As", "As", "As", "Ga", "Ga", "Ga", "Ga", "Ga", "Ga", "P", "P", "P", "P", "P", "P", "Ga", "Ga", "Ga", "Ga", "Ga", "Ga", "As", "As", "As", "As", "As", "As", "Ga", "Ga", "Ga", "Ga", "Ga", "Ga", "P", "P", "P", "P", "P", "P", "Ga", "Ga", "Ga", "Ga", "Ga", "Ga", "P", "Si", "Si", "Si", "Si", "W", "W", "W", "Si", "Si", "Si", "Si", "W", "W", "Si", "Si", "W", "W", "W", "W", "W", "Si", "Si", "Si", "Si", "Si", "Si", "Si", "Si", "Si", "Si", "Si", "Si", "Si", "Si", "Si", "W", "W", "W", "W", "W", "Si", "Si", "Si", "Si", "Si", "Si", "Si", "Si", "Si", "Si", "W", "W", "W", "W", "W", "Si", "Si", "Si", "Si", "Si"], "cartesian_positions_angstrom": [[-7.483, 1.313, -16.434], [-0.401, 5.243, -16.448], [-7.484, -1.304, -16.434], [-0.402, 2.628, -16.448], [-2.769, 1.309, -16.428], [-5.112, 5.24, -16.421], [-2.77, 6.56, -16.428], [-5.112, 2.63, -16.42], [-2.77, 3.936, -16.483], [-5.113, 0.005, -16.476], [-9.838, 0.005, -16.467], [-9.84, -2.631, -16.382], [-9.84, 2.639, -16.38], [-7.491, 3.935, -16.447], [-0.394, 0.005, -16.46], [-7.472, 0.002, -14.293], [-0.406, 3.932, -14.3], [-2.754, 0.002, -14.263], [-5.12, 3.932, -14.256], [-7.428, 2.613, -14.18], [-7.426, 5.258, -14.179], [-0.442, 6.544, -14.188], [-0.441, 1.324, -14.185], [-9.836, 3.932, -14.15], [-2.738, 2.65, -14.165], [-5.129, -1.281, -14.158], [-2.736, 5.217, -14.163], [-5.13, 1.284, -14.154], [-9.832, -1.272, -14.133], [-9.832, 1.274, -14.129], [-8.342, 3.93, -11.932], [-11.301, 3.924, -11.926], [-3.552, -0.001, -11.873], [-4.305, 3.925, -11.872], [-0.098, 3.925, -11.838], [-7.774, 0.0, -11.832], [-3.929, 5.893, -10.438], [-7.892, -1.993, -10.432], [-11.761, 1.984, -10.433], [-3.928, 1.961, -10.434], [-7.892, 1.99, -10.431], [-11.76, -1.995, -10.432], [-1.96, 5.9, -8.99], [-5.9, 5.886, -8.99], [-1.958, 1.956, -8.988], [-5.902, 1.972, -8.989], [-9.826, -1.963, -8.942], [-9.828, 1.961, -8.942], [-5.913, -0.002, -7.645], [-1.946, 3.928, -7.643], [-1.97, -0.003, -7.629], [-5.888, 3.929, -7.628], [-9.826, 3.929, -7.604], [-9.825, -0.002, -7.608], [-7.858, 0.001, -6.273], [-7.853, 3.932, -6.274], [-3.941, 0.001, -6.286], [-3.917, 3.932, -6.285], [-0.006, 0.001, -6.274], [-0.0, 3.932, -6.272], [-7.861, 1.965, -4.842], [-7.861, -1.965, -4.842], [-3.93, 1.965, -4.842], [-3.93, 5.896, -4.842], [-11.791, -1.965, -4.842], [-11.791, 1.965, -4.842], [-9.826, 1.965, -3.402], [-9.826, -1.965, -3.402], [-5.896, 1.965, -3.402], [-5.896, 5.896, -3.402], [-1.965, 1.965, -3.402], [-1.965, 5.896, -3.402], [-9.826, 0.0, -2.06], [-9.826, 3.931, -2.06], [-5.896, 0.0, -2.06], [-5.896, 3.931, -2.06], [-1.965, 0.0, -2.06], [-1.965, 3.931, -2.06], [-7.861, 0.0, -0.719], [-7.861, 3.931, -0.719], [-3.93, 0.0, -0.719], [-3.93, 3.931, -0.719], [0.0, 0.0, -0.719], [0.0, 3.931, -0.719], [-7.861, 1.965, 0.719], [-7.861, -1.965, 0.719], [-3.93, 1.965, 0.719], [-3.93, 5.896, 0.719], [-11.791, -1.965, 0.719], [-11.791, 1.965, 0.719], [-9.826, 1.965, 2.159], [-9.826, -1.965, 2.159], [-5.896, 1.965, 2.159], [-5.896, 5.896, 2.159], [-1.965, 1.965, 2.159], [-1.965, 5.896, 2.159], [-9.826, 0.0, 3.501], [-9.826, 3.931, 3.501], [-5.896, 0.0, 3.501], [-5.896, 3.931, 3.501], [-1.965, 0.0, 3.501], [-1.965, 3.931, 3.501], [-7.861, 0.0, 4.842], [-7.861, 3.931, 4.842], [-3.93, 0.0, 4.842], [-3.93, 3.931, 4.842], [0.0, 0.0, 4.842], [0.0, 3.931, 4.842], [-7.802, 1.965, 6.275], [-7.919, -1.966, 6.241], [-3.933, 1.965, 6.374], [-3.928, 5.895, 6.272], [-11.852, -1.966, 6.279], [-11.742, 1.965, 6.254], [-5.954, -1.964, 7.635], [-9.894, -1.964, 7.677], [-9.755, 1.968, 7.677], [-1.914, 5.897, 7.662], [-5.915, 1.969, 7.832], [-1.95, 1.967, 7.832], [-9.818, -0.001, 9.016], [-9.825, 3.934, 9.018], [-5.963, -0.104, 9.094], [-5.966, 4.038, 9.096], [-1.899, -0.086, 9.116], [-1.892, 4.017, 9.118], [-3.926, 4.49, 10.33], [-3.93, -0.559, 10.333], [-11.676, 0.528, 10.396], [-7.956, 4.464, 10.395], [-11.688, 3.411, 10.403], [-7.948, -0.509, 10.404], [-4.21, 1.966, 11.006], [-10.944, -3.213, 12.577], [-8.673, 0.719, 12.576], [-10.942, -0.72, 12.583], [-8.671, 3.214, 12.584], [-11.06, 1.963, 12.615], [-8.556, -1.969, 12.617], [-3.911, 5.895, 12.662], [-1.599, 7.184, 12.645], [-1.596, 4.605, 12.644], [-6.218, -0.677, 12.649], [-6.219, 4.604, 12.646], [-6.225, 1.962, 12.711], [-1.593, 1.962, 12.727], [-3.878, 3.327, 12.79], [-3.877, 0.601, 12.792], [-10.966, -1.968, 14.884], [-8.66, 1.963, 14.886], [-1.562, 5.894, 14.907], [-6.265, -1.968, 14.908], [-3.916, 1.963, 14.945], [-10.99, 0.659, 14.84], [-8.63, 4.59, 14.84], [-8.63, -0.662, 14.84], [-10.989, 3.268, 14.841], [-6.288, 0.671, 14.867], [-6.289, 3.254, 14.867], [-1.538, 0.671, 14.871], [-1.538, 3.254, 14.87], [-3.918, 4.604, 14.95], [-3.918, -0.676, 14.952], [-8.633, 0.663, 17.123], [-6.282, 4.593, 17.146], [-1.547, 4.593, 17.14], [-10.986, -3.267, 17.124], [-3.916, 0.665, 17.168], [-8.631, -1.97, 17.122], [-6.28, 1.961, 17.139], [-1.549, 1.961, 17.136], [-10.99, 1.961, 17.121], [-3.915, 5.892, 17.158], [-8.633, 3.261, 17.124], [-6.282, -0.669, 17.147], [-1.546, 7.192, 17.142], [-10.985, -0.67, 17.125], [-3.915, 3.259, 17.169], [-10.984, 0.66, 19.379], [-8.63, 4.596, 19.383], [-3.914, 4.594, 19.409], [-1.554, 0.659, 19.391], [-6.276, 0.658, 19.4], [-10.984, -1.971, 19.376], [-8.632, 1.96, 19.374], [-3.914, 1.96, 19.393], [-1.559, 5.89, 19.386], [-6.272, -1.971, 19.395], [-10.984, 3.261, 19.379], [-8.63, -0.674, 19.383], [-3.914, -0.673, 19.409], [-1.553, 3.262, 19.392], [-6.275, 3.264, 19.401]]}, "structure_relaxed_in_r2scan": {"lattice_angstrom": [[0.0, 7.861, 0.0], [-11.791, -3.931, 0.0], [3.563, 1.959, 38.102]], "species": ["Si", "Si", "Si", "Si", "Si", "Si", "Si", "Si", "W", "W", "W", "Si", "Si", "W", "W", "W", "W", "W", "W", "Si", "Si", "Si", "Si", "W", "Si", "Si", "Si", "Si", "Si", "Si", "Ga", "Ga", "Ga", "Ga", "Ga", "Ga", "As", "As", "As", "As", "As", "As", "Ga", "Ga", "Ga", "Ga", "Ga", "Ga", "P", "P", "P", "P", "P", "P", "Ga", "Ga", "Ga", "Ga", "Ga", "Ga", "As", "As", "As", "As", "As", "As", "Ga", "Ga", "Ga", "Ga", "Ga", "Ga", "P", "P", "P", "P", "P", "P", "Ga", "Ga", "Ga", "Ga", "Ga", "Ga", "As", "As", "As", "As", "As", "As", "Ga", "Ga", "Ga", "Ga", "Ga", "Ga", "P", "P", "P", "P", "P", "P", "Ga", "Ga", "Ga", "Ga", "Ga", "Ga", "As", "As", "As", "As", "As", "As", "Ga", "Ga", "Ga", "Ga", "Ga", "Ga", "P", "P", "P", "P", "P", "P", "Ga", "Ga", "Ga", "Ga", "Ga", "Ga", "P", "Si", "Si", "Si", "Si", "W", "W", "W", "Si", "Si", "Si", "Si", "W", "W", "Si", "Si", "W", "W", "W", "W", "W", "Si", "Si", "Si", "Si", "Si", "Si", "Si", "Si", "Si", "Si", "Si", "Si", "Si", "Si", "Si", "W", "W", "W", "W", "W", "Si", "Si", "Si", "Si", "Si", "Si", "Si", "Si", "Si", "Si", "W", "W", "W", "W", "W", "Si", "Si", "Si", "Si", "Si"], "cartesian_positions_angstrom": [[-7.478, 1.314, -16.421], [-0.399, 5.245, -16.438], [-7.477, -1.308, -16.421], [-0.398, 2.622, -16.436], [-2.765, 1.312, -16.419], [-5.11, 5.242, -16.412], [-2.763, 6.556, -16.42], [-5.108, 2.626, -16.411], [-2.763, 3.934, -16.465], [-5.107, 0.003, -16.453], [-9.833, 0.003, -16.447], [-9.838, -2.628, -16.377], [-9.836, 2.633, -16.378], [-7.493, 3.934, -16.42], [-0.389, 0.003, -16.434], [-7.468, 0.002, -14.3], [-0.406, 3.933, -14.311], [-2.761, 0.002, -14.267], [-5.109, 3.934, -14.263], [-7.417, 2.604, -14.155], [-7.418, 5.263, -14.155], [-0.458, 6.535, -14.161], [-0.459, 1.333, -14.16], [-9.838, 3.933, -14.171], [-2.735, 2.644, -14.16], [-5.134, -1.287, -14.146], [-2.736, 5.221, -14.16], [-5.136, 1.293, -14.146], [-9.834, -1.274, -14.143], [-9.835, 1.278, -14.142], [-8.335, 3.933, -11.952], [-11.325, 3.93, -11.949], [-3.554, -0.001, -11.871], [-4.308, 3.933, -11.87], [-0.128, 3.931, -11.832], [-7.742, 0.002, -11.823], [-3.93, 5.896, -10.427], [-7.878, -2.006, -10.428], [-11.778, 2.004, -10.43], [-3.93, 1.966, -10.429], [-7.879, 2.009, -10.429], [-11.776, -2.004, -10.432], [-1.962, 5.908, -8.978], [-5.899, 5.884, -8.978], [-1.962, 1.953, -8.979], [-5.899, 1.979, -8.98], [-9.828, -1.967, -8.956], [-9.829, 1.968, -8.956], [-5.912, 0.001, -7.645], [-1.95, 3.93, -7.644], [-1.972, 0.0, -7.622], [-5.889, 3.931, -7.622], [-9.827, 3.931, -7.612], [-9.827, 0.0, -7.623], [-7.861, 0.0, -6.282], [-7.859, 3.931, -6.28], [-3.942, 0.0, -6.288], [-3.919, 3.931, -6.288], [-0.004, 0.0, -6.279], [-0.0, 3.931, -6.281], [-7.861, 1.965, -4.842], [-7.861, -1.965, -4.842], [-3.93, 1.965, -4.842], [-3.93, 5.896, -4.842], [-11.791, -1.965, -4.842], [-11.791, 1.965, -4.842], [-9.826, 1.965, -3.402], [-9.826, -1.965, -3.402], [-5.896, 1.965, -3.402], [-5.896, 5.896, -3.402], [-1.965, 1.965, -3.402], [-1.965, 5.896, -3.402], [-9.826, 0.0, -2.06], [-9.826, 3.931, -2.06], [-5.896, 0.0, -2.06], [-5.896, 3.931, -2.06], [-1.965, 0.0, -2.06], [-1.965, 3.931, -2.06], [-7.861, 0.0, -0.719], [-7.861, 3.931, -0.719], [-3.93, 0.0, -0.719], [-3.93, 3.931, -0.719], [0.0, 0.0, -0.719], [0.0, 3.931, -0.719], [-7.861, 1.965, 0.719], [-7.861, -1.965, 0.719], [-3.93, 1.965, 0.719], [-3.93, 5.896, 0.719], [-11.791, -1.965, 0.719], [-11.791, 1.965, 0.719], [-9.826, 1.965, 2.159], [-9.826, -1.965, 2.159], [-5.896, 1.965, 2.159], [-5.896, 5.896, 2.159], [-1.965, 1.965, 2.159], [-1.965, 5.896, 2.159], [-9.826, 0.0, 3.501], [-9.826, 3.931, 3.501], [-5.896, 0.0, 3.501], [-5.896, 3.931, 3.501], [-1.965, 0.0, 3.501], [-1.965, 3.931, 3.501], [-7.861, 0.0, 4.842], [-7.861, 3.931, 4.842], [-3.93, 0.0, 4.842], [-3.93, 3.931, 4.842], [0.0, 0.0, 4.842], [0.0, 3.931, 4.842], [-7.784, 1.965, 6.268], [-7.909, -1.965, 6.237], [-3.929, 1.965, 6.371], [-3.92, 5.896, 6.281], [-11.862, -1.965, 6.272], [-11.754, 1.965, 6.256], [-5.949, -1.966, 7.64], [-9.897, -1.965, 7.656], [-9.748, 1.963, 7.652], [-1.913, 5.894, 7.691], [-5.906, 1.966, 7.848], [-1.952, 1.963, 7.847], [-9.812, -0.001, 8.966], [-9.813, 3.929, 8.962], [-5.968, -0.11, 9.104], [-5.972, 4.041, 9.104], [-1.878, -0.074, 9.147], [-1.883, 4.0, 9.147], [-3.921, 4.459, 10.35], [-3.914, -0.53, 10.35], [-11.632, 0.524, 10.397], [-7.988, 4.475, 10.382], [-11.624, 3.392, 10.395], [-7.98, -0.535, 10.384], [-4.44, 1.961, 11.021], [-10.957, -3.2, 12.554], [-8.619, 0.721, 12.561], [-10.974, -0.731, 12.558], [-8.634, 3.196, 12.556], [-11.069, 1.964, 12.62], [-8.537, -1.97, 12.621], [-3.904, 5.894, 12.655], [-1.579, 7.174, 12.654], [-1.578, 4.616, 12.654], [-6.239, -0.686, 12.671], [-6.236, 4.609, 12.672], [-6.236, 1.96, 12.755], [-1.567, 1.964, 12.782], [-3.853, 3.317, 12.779], [-3.85, 0.608, 12.779], [-10.949, -1.968, 14.896], [-8.665, 1.961, 14.902], [-1.569, 5.894, 14.922], [-6.262, -1.969, 14.932], [-3.929, 1.962, 14.944], [-10.997, 0.656, 14.84], [-8.616, 4.584, 14.843], [-8.616, -0.662, 14.845], [-10.998, 3.269, 14.84], [-6.294, 0.664, 14.903], [-6.296, 3.258, 14.902], [-1.53, 0.669, 14.9], [-1.531, 3.257, 14.901], [-3.921, 4.603, 14.952], [-3.922, -0.678, 14.952], [-8.64, 0.662, 17.14], [-6.276, 4.595, 17.175], [-1.551, 4.597, 17.167], [-10.977, -3.268, 17.139], [-3.914, 0.662, 17.186], [-8.628, -1.969, 17.146], [-6.267, 1.962, 17.164], [-1.557, 1.962, 17.156], [-10.992, 1.962, 17.144], [-3.914, 5.893, 17.183], [-8.64, 3.261, 17.14], [-6.276, -0.672, 17.175], [-1.551, 7.189, 17.167], [-10.978, -0.67, 17.139], [-3.915, 3.262, 17.186], [-10.986, 0.665, 19.405], [-8.63, 4.597, 19.409], [-3.912, 4.597, 19.435], [-1.551, 0.662, 19.425], [-6.276, 0.661, 19.434], [-10.986, -1.97, 19.391], [-8.626, 1.962, 19.389], [-3.909, 1.962, 19.409], [-1.561, 5.893, 19.41], [-6.275, -1.969, 19.423], [-10.986, 3.26, 19.405], [-8.631, -0.674, 19.409], [-3.913, -0.673, 19.434], [-1.552, 3.262, 19.426], [-6.277, 3.263, 19.434]]}}, {"contact_face": "(110)", "contact_strains_percent": [4.5, 0.1], "area_angstrom2": 92.7, "formula": "As24Ga54P24Si60W30", "electron_barrier_eV": 1.19, "hole_barrier_eV": 0.62, "interface_energy_J_per_m2": 1.8, "rough_electron_barriers_at_the_semiconductors_upper_and_lower_faces_from_the_field_in_its_middle_eV": [1.24, 1.13], "k_mesh": [4, 2, 1], "largest_force_eV_per_angstrom": 0.072, "relaxation_settled": true, "thickest_mixed_layer_angstrom": 0.0, "contact_atoms": 90, "contact_atoms_over_3.6_angstrom_from_the_semiconductors": 62, "structure_from_the_learned_potential": {"lattice_angstrom": [[0.0, 7.861, 0.0], [-11.791, -3.931, 0.0], [-3.922, -3.937, 38.017]], "species": ["Si", "Si", "Si", "Si", "Si", "Si", "Si", "W", "W", "Si", "W", "Si", "Si", "W", "W", "W", "W", "W", "W", "Si", "Si", "Si", "Si", "Si", "Si", "Si", "W", "Si", "Si", "Si", "Ga", "Ga", "Ga", "Ga", "Ga", "Ga", "As", "As", "As", "As", "As", "As", "Ga", "Ga", "Ga", "Ga", "Ga", "Ga", "P", "P", "P", "P", "P", "P", "Ga", "Ga", "Ga", "Ga", "Ga", "Ga", "As", "As", "As", "As", "As", "As", "Ga", "Ga", "Ga", "Ga", "Ga", "Ga", "P", "P", "P", "P", "P", "P", "Ga", "Ga", "Ga", "Ga", "Ga", "Ga", "As", "As", "As", "As", "As", "As", "Ga", "Ga", "Ga", "Ga", "Ga", "Ga", "P", "P", "P", "P", "P", "P", "Ga", "Ga", "Ga", "Ga", "Ga", "Ga", "As", "As", "As", "As", "As", "As", "Ga", "Ga", "Ga", "Ga", "Ga", "Ga", "P", "P", "P", "P", "P", "P", "Ga", "Ga", "Ga", "Ga", "Ga", "Ga", "Si", "Si", "Si", "Si", "W", "W", "Si", "Si", "Si", "Si", "W", "Si", "Si", "W", "W", "W", "W", "W", "W", "W", "Si", "Si", "Si", "Si", "Si", "Si", "Si", "Si", "Si", "Si", "Si", "Si", "Si", "Si", "Si", "W", "W", "W", "W", "W", "Si", "Si", "Si", "Si", "Si", "Si", "Si", "Si", "Si", "Si", "W", "W", "W", "W", "W", "Si", "Si", "Si", "Si", "Si"], "cartesian_positions_angstrom": [[-1.586, 0.655, -16.463], [-6.304, 3.28, -16.465], [-6.292, 0.65, -16.456], [-1.597, 3.285, -16.459], [-8.656, 4.59, -16.447], [-11.026, 3.276, -16.447], [-3.93, 4.588, -16.436], [-6.3, -1.958, -16.508], [-1.586, 5.896, -16.508], [-3.96, -0.651, -16.435], [-3.943, 1.969, -16.504], [-11.0, 0.654, -16.408], [-8.679, -0.648, -16.41], [-8.668, 1.953, -16.483], [-11.008, -1.945, -16.483], [-7.478, 3.932, -14.323], [-0.405, 0.008, -14.321], [-2.767, 3.936, -14.283], [-5.116, 0.006, -14.28], [-7.449, 1.358, -14.21], [-0.434, 2.588, -14.209], [-2.778, 1.32, -14.196], [-5.103, 2.624, -14.193], [-7.41, -1.355, -14.184], [-0.469, 5.297, -14.183], [-5.161, 5.261, -14.173], [-9.836, 0.005, -14.164], [-9.861, -2.617, -14.162], [-2.718, 6.542, -14.17], [-9.81, 2.63, -14.158], [-8.379, 0.038, -11.926], [-11.271, -0.047, -11.918], [-4.365, 0.021, -11.869], [-3.501, 3.906, -11.868], [-7.757, 3.924, -11.852], [-0.112, -0.002, -11.851], [-3.931, 5.893, -10.458], [-11.749, 1.929, -10.452], [-7.904, -1.937, -10.454], [-7.876, 1.955, -10.418], [-3.929, 1.963, -10.417], [-11.774, -1.964, -10.416], [-1.959, 5.887, -9.009], [-5.905, -1.959, -9.009], [-5.895, 1.962, -8.972], [-1.964, 1.963, -8.971], [-9.827, 1.971, -8.945], [-9.823, -1.974, -8.943], [-5.916, 3.939, -7.641], [-1.944, -0.013, -7.639], [-5.89, -0.006, -7.63], [-1.97, 3.934, -7.631], [-9.825, -0.001, -7.608], [-9.825, 3.928, -7.606], [-7.854, 0.001, -6.276], [-7.859, 3.932, -6.271], [-3.919, -0.001, -6.286], [-3.941, 3.934, -6.287], [0.0, 0.0, -6.271], [-0.005, 3.932, -6.276], [-7.861, 1.965, -4.842], [-7.861, -1.965, -4.842], [-3.93, 1.965, -4.842], [-3.93, 5.896, -4.842], [-11.791, -1.965, -4.842], [-11.791, 1.965, -4.842], [-9.826, 1.965, -3.402], [-9.826, -1.965, -3.402], [-5.896, 1.965, -3.402], [-5.896, 5.896, -3.402], [-1.965, 1.965, -3.402], [-1.965, 5.896, -3.402], [-9.826, 0.0, -2.06], [-9.826, 3.931, -2.06], [-5.896, 0.0, -2.06], [-5.896, 3.931, -2.06], [-1.965, 0.0, -2.06], [-1.965, 3.931, -2.06], [-7.861, 0.0, -0.719], [-7.861, 3.931, -0.719], [-3.93, 0.0, -0.719], [-3.93, 3.931, -0.719], [0.0, 0.0, -0.719], [0.0, 3.931, -0.719], [-7.861, 1.965, 0.719], [-7.861, -1.965, 0.719], [-3.93, 1.965, 0.719], [-3.93, 5.896, 0.719], [-11.791, -1.965, 0.719], [-11.791, 1.965, 0.719], [-9.826, 1.965, 2.159], [-9.826, -1.965, 2.159], [-5.896, 1.965, 2.159], [-5.896, 5.896, 2.159], [-1.965, 1.965, 2.159], [-1.965, 5.896, 2.159], [-9.826, 0.0, 3.501], [-9.826, 3.931, 3.501], [-5.896, 0.0, 3.501], [-5.896, 3.931, 3.501], [-1.965, 0.0, 3.501], [-1.965, 3.931, 3.501], [-7.861, 0.0, 4.842], [-7.861, 3.931, 4.842], [-3.93, 0.0, 4.842], [-3.93, 3.931, 4.842], [0.0, 0.0, 4.842], [0.0, 3.931, 4.842], [-7.86, 1.965, 6.359], [-7.862, -1.967, 6.275], [-3.995, 1.97, 6.271], [-3.903, 5.889, 6.262], [-11.821, -1.96, 6.262], [-11.73, 1.96, 6.271], [-2.032, 1.985, 7.653], [-1.9, 5.88, 7.653], [-5.871, 5.885, 7.681], [-9.852, -1.953, 7.681], [-5.887, 1.965, 7.819], [-9.836, 1.97, 7.817], [-1.968, 0.002, 8.946], [-1.966, 3.932, 9.019], [-5.824, -0.072, 9.129], [-9.906, 4.002, 9.13], [-9.83, -0.055, 9.147], [-5.896, 3.988, 9.15], [-7.93, 4.516, 10.357], [-0.161, 0.576, 10.354], [-7.798, -0.572, 10.362], [-3.777, -0.564, 10.358], [-3.866, 4.421, 10.396], [-0.065, 3.455, 10.399], [-3.098, 0.716, 12.555], [-0.844, 7.152, 12.56], [-0.798, 4.621, 12.565], [-3.142, 3.248, 12.569], [-3.212, 5.901, 12.584], [-0.728, 1.961, 12.584], [-7.846, 0.713, 12.587], [-7.889, 3.227, 12.59], [-10.166, -3.281, 12.609], [-5.567, -0.644, 12.609], [-7.866, -1.964, 12.621], [-5.54, 4.575, 12.626], [-10.191, -0.639, 12.628], [-10.239, 1.966, 12.674], [-5.49, 1.968, 12.674], [-1.971, 0.001, 14.82], [-4.308, 3.936, 14.834], [-11.423, -0.002, 14.833], [-9.026, 3.934, 14.851], [-6.707, 0.0, 14.851], [-11.424, -2.615, 14.792], [-4.312, -1.314, 14.791], [-4.352, 1.315, 14.799], [-11.383, 2.617, 14.798], [-2.005, 5.248, 14.805], [-9.082, 1.321, 14.816], [-6.653, 2.612, 14.815], [-1.939, 2.616, 14.804], [-6.709, 5.249, 14.826], [-9.026, -1.316, 14.826], [-7.885, 3.279, 17.069], [-0.816, 7.212, 17.06], [-5.527, -0.65, 17.066], [-10.251, -0.65, 17.064], [-3.167, 3.279, 17.063], [-0.792, 1.961, 17.059], [-5.503, 1.965, 17.062], [-10.231, 1.964, 17.062], [-3.15, 5.899, 17.059], [-7.866, -1.966, 17.068], [-10.207, -3.283, 17.066], [-3.127, 0.647, 17.061], [-7.849, 0.65, 17.069], [-0.775, 4.581, 17.062], [-5.483, 4.578, 17.065], [-6.707, 5.243, 19.306], [-11.428, -2.619, 19.313], [-4.343, 1.311, 19.313], [-9.066, 1.313, 19.31], [-1.992, 5.246, 19.313], [-11.409, -0.005, 19.302], [-4.324, 3.931, 19.302], [-9.045, 3.928, 19.301], [-1.971, -0.002, 19.307], [-6.688, -0.003, 19.3], [-9.027, -1.318, 19.307], [-1.95, 2.611, 19.314], [-6.668, 2.612, 19.311], [-11.391, 2.614, 19.314], [-4.305, -1.317, 19.314]]}, "structure_relaxed_in_r2scan": {"lattice_angstrom": [[0.0, 7.861, 0.0], [-11.791, -3.931, 0.0], [-3.928, -3.936, 38.031]], "species": ["Si", "Si", "Si", "Si", "Si", "Si", "Si", "W", "W", "Si", "W", "Si", "Si", "W", "W", "W", "W", "W", "W", "Si", "Si", "Si", "Si", "Si", "Si", "Si", "W", "Si", "Si", "Si", "Ga", "Ga", "Ga", "Ga", "Ga", "Ga", "As", "As", "As", "As", "As", "As", "Ga", "Ga", "Ga", "Ga", "Ga", "Ga", "P", "P", "P", "P", "P", "P", "Ga", "Ga", "Ga", "Ga", "Ga", "Ga", "As", "As", "As", "As", "As", "As", "Ga", "Ga", "Ga", "Ga", "Ga", "Ga", "P", "P", "P", "P", "P", "P", "Ga", "Ga", "Ga", "Ga", "Ga", "Ga", "As", "As", "As", "As", "As", "As", "Ga", "Ga", "Ga", "Ga", "Ga", "Ga", "P", "P", "P", "P", "P", "P", "Ga", "Ga", "Ga", "Ga", "Ga", "Ga", "As", "As", "As", "As", "As", "As", "Ga", "Ga", "Ga", "Ga", "Ga", "Ga", "P", "P", "P", "P", "P", "P", "Ga", "Ga", "Ga", "Ga", "Ga", "Ga", "Si", "Si", "Si", "Si", "W", "W", "Si", "Si", "Si", "Si", "W", "Si", "Si", "W", "W", "W", "W", "W", "W", "W", "Si", "Si", "Si", "Si", "Si", "Si", "Si", "Si", "Si", "Si", "Si", "Si", "Si", "Si", "Si", "W", "W", "W", "W", "W", "Si", "Si", "Si", "Si", "Si", "Si", "Si", "Si", "Si", "Si", "W", "W", "W", "W", "W", "Si", "Si", "Si", "Si", "Si"], "cartesian_positions_angstrom": [[-1.584, 0.664, -16.47], [-6.297, 3.275, -16.47], [-6.288, 0.659, -16.459], [-1.593, 3.28, -16.459], [-8.659, 4.595, -16.449], [-11.013, 3.275, -16.448], [-3.931, 4.591, -16.434], [-6.296, -1.954, -16.498], [-1.585, 5.893, -16.498], [-3.95, -0.652, -16.433], [-3.941, 1.969, -16.496], [-10.995, 0.658, -16.406], [-8.676, -0.65, -16.406], [-8.673, 1.95, -16.474], [-10.999, -1.942, -16.473], [-7.465, 3.938, -14.34], [-0.416, 0.001, -14.339], [-2.757, 3.933, -14.289], [-5.124, 0.006, -14.287], [-7.444, 1.388, -14.205], [-0.436, 2.551, -14.203], [-2.788, 1.335, -14.192], [-5.092, 2.604, -14.192], [-7.389, -1.372, -14.18], [-0.492, 5.309, -14.18], [-5.168, 5.268, -14.187], [-9.834, 0.004, -14.142], [-9.875, -2.613, -14.167], [-2.713, 6.532, -14.187], [-9.796, 2.62, -14.167], [-8.389, 0.042, -11.902], [-11.267, -0.04, -11.9], [-4.431, 0.037, -11.862], [-3.44, 3.897, -11.863], [-7.7, 3.931, -11.859], [-0.172, 0.003, -11.859], [-3.932, 5.898, -10.459], [-11.78, 1.928, -10.44], [-7.876, -1.926, -10.44], [-7.864, 1.955, -10.411], [-3.931, 1.966, -10.406], [-11.791, -1.954, -10.41], [-1.974, 5.886, -8.988], [-5.89, -1.954, -8.988], [-5.892, 1.963, -8.953], [-1.971, 1.968, -8.952], [-9.832, 1.966, -8.955], [-9.822, -1.966, -8.954], [-5.913, 3.941, -7.636], [-1.95, -0.01, -7.636], [-5.886, -0.004, -7.621], [-1.976, 3.935, -7.622], [-9.827, 0.0, -7.614], [-9.826, 3.931, -7.619], [-7.857, -0.001, -6.281], [-7.861, 3.932, -6.278], [-3.92, -0.002, -6.285], [-3.942, 3.933, -6.285], [-0.0, -0.001, -6.278], [-0.005, 3.932, -6.281], [-7.861, 1.965, -4.842], [-7.861, -1.965, -4.842], [-3.93, 1.965, -4.842], [-3.93, 5.896, -4.842], [-11.791, -1.965, -4.842], [-11.791, 1.965, -4.842], [-9.826, 1.965, -3.402], [-9.826, -1.965, -3.402], [-5.896, 1.965, -3.402], [-5.896, 5.896, -3.402], [-1.965, 1.965, -3.402], [-1.965, 5.896, -3.402], [-9.826, 0.0, -2.06], [-9.826, 3.931, -2.06], [-5.896, 0.0, -2.06], [-5.896, 3.931, -2.06], [-1.965, 0.0, -2.06], [-1.965, 3.931, -2.06], [-7.861, 0.0, -0.719], [-7.861, 3.931, -0.719], [-3.93, 0.0, -0.719], [-3.93, 3.931, -0.719], [0.0, 0.0, -0.719], [0.0, 3.931, -0.719], [-7.861, 1.965, 0.719], [-7.861, -1.965, 0.719], [-3.93, 1.965, 0.719], [-3.93, 5.896, 0.719], [-11.791, -1.965, 0.719], [-11.791, 1.965, 0.719], [-9.826, 1.965, 2.159], [-9.826, -1.965, 2.159], [-5.896, 1.965, 2.159], [-5.896, 5.896, 2.159], [-1.965, 1.965, 2.159], [-1.965, 5.896, 2.159], [-9.826, 0.0, 3.501], [-9.826, 3.931, 3.501], [-5.896, 0.0, 3.501], [-5.896, 3.931, 3.501], [-1.965, 0.0, 3.501], [-1.965, 3.931, 3.501], [-7.861, 0.0, 4.842], [-7.861, 3.931, 4.842], [-3.93, 0.0, 4.842], [-3.93, 3.931, 4.842], [0.0, 0.0, 4.842], [0.0, 3.931, 4.842], [-7.862, 1.965, 6.363], [-7.863, -1.965, 6.276], [-4.005, 1.974, 6.271], [-3.904, 5.886, 6.26], [-11.821, -1.955, 6.26], [-11.72, 1.957, 6.271], [-2.037, 1.997, 7.652], [-1.897, 5.864, 7.651], [-5.871, 5.884, 7.686], [-9.855, -1.954, 7.686], [-5.892, 1.962, 7.841], [-9.834, 1.968, 7.84], [-1.968, -0.0, 8.904], [-1.968, 3.931, 9.025], [-5.796, -0.082, 9.133], [-9.933, 4.012, 9.132], [-9.819, -0.061, 9.152], [-5.91, 3.992, 9.152], [-7.96, 4.511, 10.373], [-0.209, 0.597, 10.352], [-7.77, -0.577, 10.374], [-3.729, -0.595, 10.353], [-3.88, 4.432, 10.401], [-0.058, 3.433, 10.403], [-3.104, 0.746, 12.485], [-0.842, 7.115, 12.486], [-0.778, 4.611, 12.562], [-3.168, 3.248, 12.562], [-3.219, 5.891, 12.606], [-0.726, 1.968, 12.605], [-7.829, 0.717, 12.552], [-7.908, 3.212, 12.554], [-10.175, -3.287, 12.59], [-5.561, -0.648, 12.59], [-7.868, -1.968, 12.652], [-5.538, 4.567, 12.615], [-10.197, -0.639, 12.616], [-10.234, 1.96, 12.698], [-5.503, 1.968, 12.697], [-1.973, -0.001, 14.776], [-4.313, 3.934, 14.824], [-11.424, -0.005, 14.823], [-9.02, 3.932, 14.838], [-6.717, -0.004, 14.837], [-11.411, -2.624, 14.771], [-4.326, -1.31, 14.771], [-4.34, 1.303, 14.786], [-11.396, 2.625, 14.786], [-1.985, 5.247, 14.792], [-9.062, 1.312, 14.812], [-6.675, 2.616, 14.812], [-1.96, 2.612, 14.792], [-6.694, 5.242, 14.814], [-9.042, -1.315, 14.814], [-7.884, 3.28, 17.072], [-0.812, 7.215, 17.061], [-5.519, -0.649, 17.069], [-10.249, -0.653, 17.067], [-3.167, 3.277, 17.061], [-0.796, 1.961, 17.054], [-5.503, 1.963, 17.059], [-10.234, 1.965, 17.059], [-3.15, 5.898, 17.054], [-7.868, -1.967, 17.067], [-10.218, -3.284, 17.069], [-3.134, 0.644, 17.061], [-7.853, 0.647, 17.072], [-0.779, 4.581, 17.061], [-5.488, 4.581, 17.067], [-6.707, 5.246, 19.314], [-11.428, -2.618, 19.322], [-4.34, 1.313, 19.328], [-9.065, 1.316, 19.32], [-1.992, 5.249, 19.315], [-11.411, -0.005, 19.306], [-4.326, 3.932, 19.306], [-9.05, 3.931, 19.3], [-1.973, -0.002, 19.304], [-6.688, -0.003, 19.3], [-9.03, -1.318, 19.314], [-1.954, 2.61, 19.315], [-6.672, 2.611, 19.32], [-11.398, 2.615, 19.328], [-4.309, -1.316, 19.322]]}}], "notes_on_the_results": {"notes": ["the chemical potentials given are in the middle of the range that the two crystals allow; the search could add or remove atoms at those, as if from a reservoir, and the interface energy includes what that gained; had the two crystals been their only source, with pure elements left over, the same cells would give about 2.1 J/m², or less if those elements reacted in turn"]}, "run_times": ["structure search with the learned potential PET-MAD, 6 runs (128 to 213 atoms): 731 to 1,073 s each on 16 vCPUs (AMD EPYC).", "r²SCAN relaxation in our DFT code, 2 runs (192 to 193 atoms): 282 to 372 s each on 16 vCPUs (AMD EPYC).", "r²SCAN single point in our DFT code (193 atoms): 1,188 s on 16 vCPUs (AMD EPYC).", "r²SCAN single point in our DFT code (192 atoms): 248 s on 16 vCPUs (AMD EPYC)."]}